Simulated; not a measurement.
{"formula": "MnIO2", "space_group": "R-3m", "property": "electric field gradients and quadrupole couplings", "method": {"name": "r²SCAN+U (U = 1.7 eV on Mn)", "program": "dft", "known_error": "In our tests on 74 crystals, none a known magnet or with a U, 83 quadrupole couplings lay typically 10% from the measured ones, but small ones can be far off, and in four salts with nearly degenerate d orbitals Fe's Mössbauer splittings were mostly 1.6 to 3 times too large."}, "notes": ["The gradients are for atoms at rest. Vzz is the tensor's principal value of largest size. A coupling is the size of eQVzz/h, for the isotope's tabulated quadrupole moment Q (Stone, IAEA, INDC(NDS)-0833, 2021).", "Spin–orbit coupling is left out, which can move the gradients at and beside I. In our tests it moved some heavy elements' by next to nothing, and Bi's in Bi₂Se₃ by over half.", "The gradients are those of the magnetic state, whose order, uneven filling of the orbitals or slight distortion can give a site a gradient or an asymmetry that the structure's symmetry forbids. Where it makes a site's atoms differ, the largest is given. An NQR line leaves out the hyperfine field of that order, which would split it.", "The remaining notes are on the crystal's structure and ground state.", "r²SCAN+U can choose the wrong magnetic order, or give one to a crystal that really has none."], "caution": "Some of these results are doubtful; see the notes after them.", "structure": {"cell": {"a": 3.365, "c": 18.75}, "sites": [["Mn", "3a", 0, 0, 0], ["I", "3b", 0, 0, 0.5], ["O", "6c", 0, 0, 0.3868]], "relaxed_in": "r²SCAN+U (U = 1.7 eV on Mn)", "starting_structure": "a calculated one from the Alexandria database"}, "values": {"sites": {"Mn": {"Vzz_1e21_V_per_m2": 3.67, "asymmetry": 0.0, "isotope": "55Mn", "quadrupole_coupling_size_MHz": 29.3, "highest_NQR_line_MHz": 8.79}, "I": {"Vzz_1e21_V_per_m2": 124, "asymmetry": 0.0, "Vzz_axis": "along c (towards a neighbouring O)", "isotope": "127I", "quadrupole_coupling_size_MHz": 2067, "highest_NQR_line_MHz": 620}, "O": {"Vzz_1e21_V_per_m2": 5.81, "asymmetry": 0.0, "isotope": "17O", "quadrupole_coupling_size_MHz": 3.6, "highest_NQR_line_MHz": 1.08}}}, "ground_state": {"method": "r²SCAN+U", "program": "dft", "energy_above_hull_meV_per_atom": 319, "magnetic_order": "antiferromagnetic"}, "notes_on_the_results": {"notes": ["By Löwdin's projections, I's p orbital along the axis of Vzz holds 0.84 electrons, and the two across it 1.71 each on average. These counts move charge from anions to cations, so they compare only between sites with like neighbours, and to about 0.03 electron. In our tests such counts followed large changes of a gradient, but not always those of about 10%.", "At Mn and O, a coarser mesh of k-points may change the gradient by up to a quarter, or by 0.04 × 10²¹ V/m² where it is small.", "The remaining notes are on the crystal's structure and ground state.", "The electrons with a U may settle in several states, and this is the lowest that a search found in this cell.", "The crystal comes out as a metal with its U, which suits insulators: a U favours moments, and an order of charges or orbitals that would open a gap can be missed."]}, "run_times": {"this_property": ["r²SCAN+U single point with electric field gradients, 2 runs (8 atoms, spin-polarised): 40 s (1,600 k-points) and 52 s (3,456 k-points) on 16 vCPUs (Intel Xeon).", "r²SCAN+U single point (8 atoms, 2,000 k-points, spin-polarised): 54 s on 16 vCPUs (Intel Xeon).", "Together these used 39 vCPU-minutes."]}}